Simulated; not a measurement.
{"formula": "HfNi3", "space_group": "P6_3/mmc", "property": "electric field gradients and quadrupole couplings", "method": {"name": "r²SCAN", "program": "our DFT code", "known_error": "In our tests on 74 crystals, 83 quadrupole couplings of various elements lay typically 10% from the measured ones, and within 25% four times in five, though small ones can be far off."}, "notes": ["The gradients are for atoms at rest. Vzz is the tensor's principal value of largest size. A coupling is the size of eQVzz/h, for the isotope's tabulated quadrupole moment Q (Stone, IAEA, INDC(NDS)-0833, 2021).", "Spin–orbit coupling is left out, which can move the gradients at and beside Hf. In our tests it moved some heavy elements' by next to nothing, and Bi's in Bi₂Se₃ by over half.", "The gradient at Ni is less sure than the known error says. In our repeats of gradients over 0.3 × 10²¹ V/m² that passed our other checks, our DFT code's and VASP's sizes differed by over a quarter at 17 of 48 sites of Ni and 12 of 44 of Ir, against 4% of all others.", "The remaining notes are on the crystal's structure and ground state.", "A crystal with this formula and space group has been made, but this one began from another, predicted structure, and needn't have the same arrangement of atoms."], "caution": "Some of these results are doubtful; see the notes after them.", "structure": {"cell": {"a": 5.234, "c": 4.244}, "sites": [["Hf", "2c", "1/3", "2/3", 0.25], ["Ni", "6h", 0.8438, 0.6876, 0.25]], "relaxed_in": "r²SCAN", "starting_structure": "a calculated one from the Materials Project"}, "values": {"sites": {"Hf": {"Vzz_1e21_V_per_m2": -6.41, "asymmetry": 0.0, "Vzz_axis": "along c", "isotope": "177Hf", "quadrupole_coupling_size_MHz": 522, "highest_NQR_line_MHz": 112}, "Ni": {"Vzz_1e21_V_per_m2": 3.21, "asymmetry": 0.97, "isotope": "61Ni", "quadrupole_coupling_size_MHz": 12.6, "highest_NQR_line_MHz": 7.2}}}, "ground_state": {"method": "r²SCAN", "program": "our DFT code", "energy_above_hull_meV_per_atom": 11, "magnetic_order": "none"}, "notes_on_the_results": {"notes": ["At Ni, a coarser mesh of k-points may change the gradient by up to a quarter, or by 0.04 × 10²¹ V/m² where it is small.", "Where the asymmetry is near 1, Vzz's sign and axis say little.", "The remaining notes are on the crystal's structure and ground state.", "The crystal lies 11 meV per atom above another structure of this formula, in space group P6_3/mmc too but with its atoms arranged differently."]}, "run_times": {"this_property": ["Our DFT code, r²SCAN single point with electric field gradients (8 atoms, 4,864 k-points): 41 s on 16 vCPUs (Intel Xeon).", "Our DFT code, r²SCAN single point with electric field gradients (8 atoms, 2,160 k-points): 65 s on 4 vCPUs (Intel Xeon).", "Together these used 15 vCPU-minutes."]}}